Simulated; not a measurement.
{"formula": "NaTl3Cu4Te2O12", "space_group": "C2/m", "property": "magnetic ground state among collinear orders", "method": {"name": "r²SCAN+U (U = 3 eV on Cu)", "program": "dft", "known_error": "It can choose the wrong order, or give one to a crystal that really has none, and on three antiferromagnets of divalent Cu in our tests, r²SCAN with a U made the strongest coupling 1.3 to 1.9 times the measured one. Its competing phases and elements may have used one too. Put on one zero, their energies agreed within 0.13 meV per atom in nine of ten, but about one magnetic run in fifty ended in another state."}, "notes": ["The moments are spins alone, and a site's is that within a sphere whose radius is about 0.4 of its atom's shortest bond.", "A label such as O2 counts that element's sites, in the structure's order.", "The values with spin–orbit coupling rest on a further run, with no atom moved and the spins started along c. All the others leave it out.", "In our tests on ten oxides and oxychlorides of divalent Cu, the gap in r²SCAN with a U missed measured ones by 0.4 eV on average, and was from 1.0 too narrow to 0.4 too wide.", "Where Cu is beyond divalent, the gap and the moments can be false: r²SCAN with a U gave both to LaCuO₃, whose films are paramagnetic metals (Wang et al., arXiv:2504.07369, 2025)."], "caution": "Some of these results are doubtful; see the notes after them.", "structure": {"cell": {"a": 12.986, "b": 9.369, "c": 5.233, "beta": 104.46}, "sites": [["Na", "2a", 0, 0, 0], ["Tl", "2b", 0, 0.5, 0], ["Tl", "4h", 0, 0.2509, 0.5], ["Cu", "8j", 0.2366, 0.1641, 0.2582], ["Te", "4i", 0.2135, 0, 0.7631], ["O", "4i", 0.1136, 0, 0.4332], ["O", "4i", 0.3051, 0, 0.1297], ["O", "8j", 0.1415, 0.1507, 0.9035], ["O", "8j", 0.1972, 0.3568, 0.353]], "relaxed_in": "r²SCAN+U (U = 3 eV on Cu)", "starting_structure": "a calculated one from the Materials Project"}, "values": {"magnetic_order": "antiferromagnetic", "kind_of_order_is_decided_in_this_method": true, "net_moment_μB_per_formula_unit": 0.0, "site_moments_μB": {"Cu": [0.68, -0.68], "O2": [0.15, -0.15], "O3": [0.08, -0.08], "O4": [0.12, -0.12]}, "with_spin_orbit": {"sizes_of_spin_moments_μB": {"Cu": 0.68}}, "without_it_on_the_same_k_points": {"sizes_of_spin_moments_μB": {"Cu": 0.68}}, "list_of_orders": [{"order": "the ground state's order (spins opposed in none of the Cu–Cu pairs at 2.95 Å, none at 3.08 Å, all at 3.23 Å and 2/3 at 6.07 Å)", "energy_meV_per_magnetic_atom": -4.1}, {"order": "spins opposed in none of the Cu–Cu pairs at 2.95 Å, none at 3.08 Å, all at 3.23 Å and all at 6.07 Å", "energy_meV_per_magnetic_atom": -3.7}, {"order": "spins opposed in none of the Cu–Cu pairs at 2.95 Å, all at 3.08 Å, none at 3.23 Å and all at 6.07 Å", "energy_meV_per_magnetic_atom": -2.2}, {"order": "spins opposed in none of the Cu–Cu pairs at 2.95 Å, all at 3.08 Å, none at 3.23 Å and 2/3 at 6.07 Å", "energy_meV_per_magnetic_atom": -1.9}, {"order": "spins opposed in all of the Cu–Cu pairs at 2.95 Å, none at 3.08 Å, none at 3.23 Å and 2/3 at 6.07 Å", "energy_meV_per_magnetic_atom": -0.9}, {"order": "parallel spins", "energy_meV_per_magnetic_atom": 0}]}, "ground_state": {"method": "r²SCAN+U", "program": "dft", "energy_above_hull_meV_per_atom": 0}, "notes_on_the_results": {"notes": ["By their coarse meshes of k-points, the list's energies can be several meV off.", "Spins are parallel out to 3.08 Å, and opposed in all of the Cu–Cu pairs at 3.24 Å.", "This is the lowest state found from 18 collinear starts. The list's distances and energies, per Cu, are from rougher runs with fewer k-points, on the structure relaxed from parallel spins. With the two compared states relaxed and with the full k-points, this state lies 4.1 meV per Cu below parallel spins. The list leaves out further states, from −0.9 up.", "The electrons with a U may settle in several states, and this is the lowest that a search found in this cell."]}}